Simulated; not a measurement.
{"material": "amorphous Fe₆₃.₈P₁₅V₁₁.₂C₁₀", "nominal_atomic_percent": {"C": 10.0, "Fe": 63.8, "P": 15.0, "V": 11.2}, "how_its_cells_were_made": "The learned potential PET-OMat-S 1.0 cooled 4 melts of about 100 atoms (starting temperature 2400 to 2600 K) at 66 to 72 K/ps, with its pressure corrected to DFT's, to 45% of their starting temperature, and then to 300 K in a few ps. VASP, in r²SCAN at one k-point, with collinear spin from a ferromagnetic start, then relaxed each glass's atoms and volume at 0 K. So fast a quench leaves more disorder than a real glass has, and the composition may really crystallise or unmix.", "cell": "Number 2 of 4. One cell's values scatter about the glass's.", "atoms_in_the_cell": {"C": 10, "Fe": 63, "P": 15, "V": 11}, "structure": {"method": "A learned potential's quench, relaxed in r²SCAN by VASP.", "cubic_cell_side_angstrom": 10.407, "positions_angstrom": {"C": [[3.99, 7.17, 2.73], [3.32, 1.48, 2.54], [7.56, 1.59, 9.17], [5.54, 3.6, 1.78], [2.17, 8.58, 0.21], [4.76, 1.8, 9.86], [4.18, 5.7, 0.08], [7.28, 4.33, 10.21], [9.74, 9.26, 0.08], [6.82, 7.49, 4.6]], "Fe": [[0.85, 3.72, 3.01], [3.53, 5.72, 6.23], [1.77, 3.95, 5.58], [3.27, 8.64, 9.01], [4.66, 1.06, 3.85], [10.23, 7.69, 1.24], [8.75, 3.15, 9.57], [6.09, 6.1, 6.3], [6.45, 3.63, 6.05], [6.2, 0.46, 10.15], [4.45, 9.05, 2.8], [2.22, 9.64, 7.08], [8.75, 3.29, 3.27], [1.52, 2.0, 7.14], [2.13, 1.99, 4.28], [2.93, 2.38, 9.7], [2.31, 8.26, 4.69], [7.31, 5.39, 4.23], [6.31, 7.1, 2.72], [4.34, 0.43, 8.21], [8.25, 8.22, 9.9], [1.02, 0.04, 5.21], [8.52, 7.25, 5.44], [6.42, 8.82, 1.12], [4.3, 7.6, 0.71], [10.2, 2.4, 5.25], [5.99, 0.95, 5.87], [2.2, 8.03, 2.08], [9.49, 5.38, 2.22], [8.58, 1.95, 7.41], [9.36, 6.55, 7.73], [6.36, 6.37, 0.02], [0.49, 2.03, 9.42], [6.5, 9.43, 4.08], [4.81, 7.26, 4.58], [8.55, 10.11, 1.44], [4.8, 5.4, 2.06], [0.2, 8.28, 6.21], [3.65, 3.41, 3.17], [7.89, 0.99, 3.33], [5.67, 8.77, 9.13], [6.17, 3.12, 3.59], [4.24, 9.53, 5.33], [2.87, 4.36, 0.96], [7.01, 0.1, 7.89], [4.72, 1.98, 1.34], [10.01, 4.93, 4.81], [10.36, 0.99, 3.19], [8.89, 5.58, 10.08], [7.25, 4.75, 1.74], [4.06, 3.09, 5.87], [5.93, 2.3, 8.29], [2.38, 10.3, 3.11], [10.19, 3.91, 7.58], [8.57, 8.35, 3.31], [1.97, 7.03, 7.59], [6.35, 8.58, 6.43], [1.85, 2.05, 1.5], [9.72, 2.21, 1.26], [0.28, 7.0, 3.76], [2.28, 6.59, 10.19], [8.57, 8.8, 7.61], [9.04, 0.43, 9.53]], "P": [[3.98, 7.96, 6.88], [8.37, 4.97, 6.3], [0.38, 9.15, 3.14], [1.28, 5.87, 1.82], [6.12, 0.42, 2.09], [7.89, 2.18, 5.19], [0.59, 5.82, 8.94], [4.85, 4.82, 4.55], [7.05, 7.11, 8.24], [2.09, 0.33, 9.19], [3.35, 0.99, 5.94], [10.22, 0.04, 7.29], [4.85, 4.25, 7.7], [1.37, 6.22, 5.58], [8.09, 7.0, 1.41]], "V": [[0.6, 8.69, 9.04], [8.53, 10.2, 5.51], [0.9, 10.11, 0.86], [2.45, 4.33, 8.32], [0.59, 4.14, 0.18], [7.11, 4.76, 8.28], [3.62, 10.23, 0.69], [4.62, 6.39, 8.61], [5.19, 4.01, 10.17], [7.24, 2.42, 0.85], [2.78, 5.8, 3.62]]}}, "density": {"method": "The volume that VASP's r²SCAN gave after the learned potential's quench.", "known_error": "Against 31 measured amorphous metals it was 3% high on average, and its root-mean-square error in a change was 9%.", "g_per_cm3": 6.87}}